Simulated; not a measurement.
{"formula": "Ru2MnGa", "space_group": "P4/mmm", "property": "electric field gradients and quadrupole couplings", "method": {"name": "r²SCAN", "program": "dft", "known_error": "In our tests on 74 crystals, none a known magnet or with a U, 83 quadrupole couplings lay typically 10% from the measured ones, but small ones can be far off, and in four salts with nearly degenerate d orbitals Fe's Mössbauer splittings were mostly 1.6 to 3 times too large."}, "notes": ["The gradients are for atoms at rest. Vzz is the tensor's principal value of largest size. A coupling is the size of eQVzz/h, for the isotope's tabulated quadrupole moment Q (Stone, IAEA, INDC(NDS)-0833, 2021).", "The gradients are those of the magnetic state, whose order, uneven filling of the orbitals or slight distortion can give a site a gradient or an asymmetry that the structure's symmetry forbids. Where it makes a site's atoms differ, the largest is given. An NQR line leaves out the hyperfine field of that order, which would split it.", "The remaining notes are on the crystal's structure and ground state.", "r²SCAN can give a metal moments that are too large, or that the real one lacks, and can choose the wrong order."], "caution": "Some of these results are doubtful; see the notes after them.", "structure": {"cell": {"a": 2.988, "c": 5.973}, "sites": [["Ru", "2g", 0, 0, 0.2475], ["Mn", "1c", 0.5, 0.5, 0], ["Ga", "1d", 0.5, 0.5, 0.5]], "relaxed_in": "r²SCAN", "starting_structure": "a calculated one from the Open Quantum Materials Database"}, "values": {"sites": {"Ru": {"Vzz_1e21_V_per_m2": -1.92, "asymmetry": 0.0, "isotope": "101Ru", "quadrupole_coupling_size_MHz": 21.3, "highest_NQR_line_MHz": 6.4}, "Mn": {"Vzz_1e21_V_per_m2": 0.96, "asymmetry": 0.0, "isotope": "55Mn", "quadrupole_coupling_size_MHz": 7.63, "highest_NQR_line_MHz": 2.29}, "Ga": {"Vzz_1e21_V_per_m2": -2.44, "asymmetry": 0.0, "Vzz_axis": "along c", "isotope": "69Ga", "quadrupole_coupling_size_MHz": 10.1, "highest_NQR_line_MHz": 5.05}}}, "ground_state": {"method": "r²SCAN", "program": "dft", "energy_above_hull_meV_per_atom": 57, "magnetic_order": "antiferromagnetic"}, "notes_on_the_results": {"notes": ["By Löwdin's projections, Ga's p orbital along the axis of Vzz holds 0.87 electrons, and the two across it 0.74 each on average. These counts move charge from anions to cations, so they compare only between sites with like neighbours, and to about 0.03 electron. In our tests an imbalance of under 0.2 electron followed the gradient poorly.", "At Ru and Mn, a coarser mesh of k-points may change the gradient by up to a quarter, or by 0.04 × 10²¹ V/m² where it is small.", "The remaining notes are on the crystal's structure and ground state.", "The crystal lies 57 meV per atom above another structure of this formula, one from the Materials Project in space group Fm-3m."]}, "run_times": {"this_property": ["r²SCAN single point with electric field gradients, 2 runs (8 atoms, spin-polarised): 33 s (1,734 k-points) and 38 s (3,610 k-points) on 16 vCPUs (Intel Xeon).", "r²SCAN single point (8 atoms, 1,936 k-points, spin-polarised): 17 s on 16 vCPUs (AMD EPYC).", "Together these used 23 vCPU-minutes."]}}